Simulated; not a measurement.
{"formula": "C8H10I2", "space_group": "C2/c", "property": "band gap under pressure", "method": {"name": "r²SCAN+rVV10, from cells of slightly less and more volume with the shape and atoms relaxed, at 0 K", "program": "dft", "known_error": "In our tests of r²SCAN on nine mostly stiff crystals without moments, the gap's dE/d ln V was on average 1.0 eV from the measured one and its dE/dP 7 meV per GPa, though a soft crystal's error per GPa can be many times that."}, "notes": ["Its molecules, chains or layers are only weakly bound to one another, so the modulus, and any slope per GPa, is rough.", "The slopes leave out spin–orbit coupling, which can change them.", "The remaining notes are on the crystal's structure and ground state.", "In a crystal of molecules, the gap in r²SCAN+rVV10 was typically 35 to 45% narrower than by G₀W₀ in our tests."], "caution": "Some of these results are doubtful; see the notes after them.", "structure": {"cell": {"a": 12.774, "b": 8.838, "c": 10.704, "beta": 126.41}, "sites": [["C", "8f", 0.0168, 0.1605, 0.195], ["C", "8f", 0.0196, 0.4422, 0.1954], ["C", "8f", 0.0299, 0.3, 0.4063], ["C", "8f", 0.0926, 0.0614, 0.1897], ["H", "8f", 0.0024, 0.2965, 0.0196], ["H", "8f", 0.019, 0.4575, 0.8786], ["H", "8f", 0.1169, 0.0721, 0.1088], ["H", "8f", 0.1259, 0.4471, 0.2629], ["H", "8f", 0.1368, 0.3012, 0.4826], ["I", "8f", 0.1835, 0.1262, 0.8352]], "relaxed_in": "r²SCAN+rVV10", "starting_structure": "a measured one from the Crystallography Open Database"}, "values": {"gap_slope_with_pressure_meV_per_GPa": -93.5, "gap_slope_with_log_volume_eV": 0.89, "least_direct_gap_slope_with_log_volume_eV": 0.08, "hydrostatic_bulk_modulus_GPa": 9.6}, "ground_state": {"method": "r²SCAN+rVV10", "program": "dft", "energy_above_hull_meV_per_atom": 180, "band_gap_eV": 3.57, "band_gap_with_spin_orbit_eV": 3.51, "magnetic_order": "none"}, "notes_on_the_results": {"notes": ["With 2% less and more volume (steps of 0.02 in ln V), and the shape and atoms relaxed, the pressure changes by +0.21 and −0.18 GPa, which is a bulk modulus of 9.6 GPa. Each 1% of volume changes a by 0.42%, b by 0.12% and c by 0.28%, and the angles too.", "The r²SCAN+rVV10 gap changes by −18 meV when squeezed and by +17 meV when stretched, so dE/d ln V is 0.89 eV and dE/dP is −93.5 meV per GPa.", "The least direct gap changes by −1 meV when squeezed and by +2 meV when stretched, so its dE/d ln V is 0.08 eV and its dE/dP is −8.1 meV per GPa.", "Its elastic constants didn't settle whether the structure is mechanically stable, and these results are for it with its symmetry kept.", "A slope of under 1 eV in the volume is within the method's error, so even its sign is unsure.", "The remaining notes are on the crystal's structure and ground state.", "Its volume ends 8% smaller than in the measured structure from which it began. The calculation leaves out thermal and zero-point expansion."]}, "run_times": {"this_property": ["r²SCAN+rVV10 relaxation in a fixed cell, 9 runs (40 atoms, 84 k-points): from 17 s (4 steps) to 72 s (9 steps) on 16 vCPUs, summing to 5.4 min.", "r²SCAN+rVV10 single point with band energies, 3 runs (40 atoms, 3×3×3 k-mesh, bands at 51 k-points): 10 to 12 s each on 16 vCPUs (AMD EPYC), summing to 34 s.", "Together these used 95 vCPU-minutes."]}}